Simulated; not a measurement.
{"formula": "YScZn4", "space_group": "F-43m", "property": "plasma frequency and Fermi velocity", "method": {"name": "r²SCAN", "program": "The DFT code and BoltzTraP2 26.3.1", "known_error": "In our tests on 28 metals, its plasma frequencies missed the measured ones by 13% in the median and were mostly too high, most of all in the magnets Fe and FeSn, at 1.7 and 2.6 times the measured."}, "notes": ["BoltzTraP2 interpolated the bands from 455 irreducible k-points. The sums over the Fermi surface are at 300 K, without spin–orbit coupling. The plasma frequency is Drude's, unscreened. All electrons are taken to have one mean free path λ, which isn't calculated. Correlations that make electrons heavier are left out."], "values": {"plasma_frequency_eV": 4.16, "rms_fermi_velocity_1e5_m_per_s": 4.25, "resistivity_times_mean_free_path_1e-16_ohm_m2": 13.0}, "structure": {"cell": {"a": 7.516}, "sites": [["Y", "4a", 0, 0, 0], ["Sc", "4c", 0.25, 0.25, 0.25], ["Zn", "16e", 0.6246, 0.6246, 0.6246]], "relaxed_in": "r²SCAN", "starting_structure": "a calculated one from the Alexandria database"}, "ground_state": {"method": "r²SCAN", "program": "dft", "energy_above_hull_meV_per_atom": 62, "magnetic_order": "none"}, "notes_on_the_results": {"notes": ["On their own k-mesh, these sums have 0.65 states per eV and atom at the Fermi level.", "The remaining notes are on the crystal's structure and ground state.", "The crystal lies 62 meV per atom above another structure of this formula, one built by analogy with a form of YMgZn₄, in space group P6/mmm."]}, "run_times": {"this_property": ["r²SCAN single point with band energies, 6 runs (6 atoms, 432 k-points): from 10 s (bands at 35 k-points) to 48 s (bands at 320 k-points) on 4 vCPUs (Intel Xeon), summing to 2.9 min.", "r²SCAN single point with band energies (6 atoms, 432 k-points, bands at 455 k-points): 12 s on 16 vCPUs (Intel Xeon).", "BoltzTraP2, band interpolation and Boltzmann transport, 4 runs (6 atoms, 5 bands): from 5 s (35 irreducible k-points) to 7 s (455 irreducible k-points) on 4 vCPUs (Intel Xeon), summing to 23 s.", "Together these used 16 vCPU-minutes."]}}